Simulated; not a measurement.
{"formula": "K6PbF8", "space_group": "R-3", "property": "effective masses", "method": {"name": "r²SCAN without spin–orbit coupling or phonons, as the bare bands' conductivity masses, averaged over each edge's carriers at 300 K", "program": "The DFT code and BoltzTraP2 26.3.1"}, "notes": ["A carrier's mass is the harmonic mean over directions.", "The distance to the next band is the least at one k-point, among the states within 0.1 eV of the edge.", "A density-of-states mass gives the effective density of states at 300 K, and can lie under the conductivity mass where a band isn't parabolic.", "Spin–orbit coupling on its heavy atoms can change the masses markedly.", "Coordinates of k are in the reciprocal axes of the conventional cell.", "The remaining notes are on the crystal's structure and ground state.", "Without spin–orbit coupling, the gap in r²SCAN of a halide of Tl or Pb is typically about 10% too narrow.", "With spin–orbit coupling a gap in r²SCAN is usually too narrow, so it needn't be nearer the real one than the gap without."], "caution": "Some of these results are doubtful; see the notes after them.", "values": {"electron_mass_mₑ": 1.6, "electron_masses_by_direction_mₑ": {"in the ab plane": 1.3, "along c": 2.9}, "electron_density_of_states_mass_mₑ": 2.5, "effective_density_of_conduction_states_at_300_K_per_cm3": 1e+20, "conduction_bottom_at": "zone-boundary point k = (0, 0, 1.5)", "distance_to_the_next_conduction_band_eV": 0.51, "hole_mass_mₑ": 34, "hole_masses_by_direction_mₑ": {"in the ab plane": 33, "along c": 38}, "hole_density_of_states_mass_mₑ": 27, "effective_density_of_valence_states_at_300_K_per_cm3": 3.5e+21, "valence_top_at": "zone-boundary point k = (0, 0.5, 1)", "distance_to_the_next_valence_band_eV": 0.95}, "structure": {"cell": {"a": 7.777, "c": 16.069}, "sites": [["K", "18f", 0.0179, 0.4126, 0.9166], ["Pb", "3a", 0, 0, 0], ["F", "6c", 0, 0, 0.3364], ["F", "18f", 0.0119, 0.2613, 0.088]], "relaxed_in": "r²SCAN", "starting_structure": "a calculated one from the Alexandria database"}, "ground_state": {"method": "r²SCAN", "program": "dft", "energy_above_hull_meV_per_atom": 53, "magnetic_order": "none"}, "notes_on_the_results": {"on_the_method": {"known_error": "We have no test on bands as narrow as its holes', whose masses depend strongly on the functional, and whose real carriers often hop as small polarons."}}, "run_times": {"this_property": ["r²SCAN single point with band energies (15 atoms, 50 k-points, bands at 40 k-points): 20 s on 4 vCPUs (Intel Xeon).", "r²SCAN single point with band energies, 4 runs (15 atoms, 50 k-points): from 9 s (bands at 96 k-points) to 31 s (bands at 320 k-points) on 16 vCPUs (Intel Xeon), summing to 96 s.", "BoltzTraP2, band interpolation and Boltzmann transport (15 atoms, 3 bands, 387 irreducible k-points): 3 s on 4 vCPUs (AMD EPYC).", "Together these used 27 vCPU-minutes."]}}